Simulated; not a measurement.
{"formula": "AgBi2O3F", "space_group": "P2_1/m", "property": "relaxed structure and formation energy", "method": {"name": "r²SCAN+rVV10", "program": "dft", "known_error": "On layered crystals in our tests, it missed measured formation enthalpies by 0.08 eV per atom and volumes by 1.9% on average. Its competing phases and elements may have used any of our builds. Put on one zero, their energies agreed within 0.13 meV per atom in nine of ten, but about one magnetic run in fifty ended in another state."}, "notes": ["The values with spin–orbit coupling rest on a further run, with no atom moved. All the others leave it out. In our tests on four compounds of Pb, formation energies lay 0.12 eV per atom below measured enthalpies on average without the coupling, and 0.03 below with it.", "The hull is built from a list of measured and predicted phases of these elements, in the same method. Most of those were relaxed by a learned potential and then loosely by DFT, which in a few left the potential's cell as it was.", "In our tests the cohesive energies of 22 transition metals missed by 0.4 eV per atom on average, and a compound carries its elements' errors in proportion.", "Without spin–orbit coupling, which lowers free atoms of Tl, Pb, Bi and Po, the cohesive energy is too high.", "A label such as Bi1 counts that element's sites, in the structure's order.", "The formation energy is relative to fcc Ag, rhombohedral Bi, O₂ molecules and F₂ molecules.", "Our list of phases has no other structure of this formula, so none was compared.", "r²SCAN+rVV10 puts Cu's and Ag's filled d levels too high, so such a compound's gap is typically 0.8 to 1.5 eV too narrow, and can close.", "With spin–orbit coupling a gap in r²SCAN+rVV10 is usually too narrow, so it needn't be nearer the real one than the gap without."], "values": {"formation_energy_eV_per_atom": -1.331, "energy_above_hull_meV_per_atom": 50, "cohesive_energy_eV_per_atom": 3.86, "band_gap_eV": 1.71, "gap_is_direct": false, "least_direct_gap_eV": 2.08, "density_g_per_cm3": 8.77, "volume_Å3_per_atom": 16.03, "magnetic_order": "none", "formation_energy_with_spin_orbit_eV_per_atom": -1.205, "band_gap_with_spin_orbit_eV": 1.52, "least_direct_gap_with_spin_orbit_eV": 1.86, "dimensions_of_bonding": 3, "is_polar": false, "nearest_neighbours_Å": {"Ag–O": 2.13, "Bi–O": 2.13, "Bi–F": 2.45}, "neighbours": {"Ag": "4 O (1 at 2.13, 1 at 2.16 and 2 at 2.86 Å, the nearest two 177° apart) and 2 Ag at 2.99 Å [AgO₄, with angles of 71, 77, 106 and 177°]", "Bi1": "5 O (1 at 2.14, 2 at 2.34 and 2 at 2.43 Å) and 3 F (1 at 2.81 and 2 at 2.89 Å)", "Bi2": "4 O (1 at 2.13, 2 at 2.22 and 1 at 2.90 Å) and 2 F at 2.45 Å", "O1": "1 Ag at 2.13 Å and 3 Bi (2 at 2.22 and 1 at 2.90 Å)", "O2": "3 Bi (1 at 2.13 and 2 at 2.43 Å) and 1 Ag at 2.16 Å", "O3": "3 Bi (1 at 2.14 and 2 at 2.34 Å) and 2 Ag at 2.86 Å", "F": "5 Bi (2 at 2.45, 1 at 2.81 and 2 at 2.89 Å, the nearest two 93° apart)"}, "shortest_distances_of_other_pairs_Å": {"Bi–Bi": 3.5, "Ag–Bi": 3.6}, "lowest_mixture_of_other_formulas": [{"formula": "BiOF", "space_group": "P4/nmm", "share_of_atoms": 0.429, "formation_energy_eV_per_atom": -2.012, "structure_is_from": "the Materials Project"}, {"formula": "Bi4O7", "space_group": "P-1", "share_of_atoms": 0.262, "formation_energy_eV_per_atom": -1.262, "structure_is_from": "the Materials Project"}, {"formula": "Ag3O", "space_group": "P-31m", "share_of_atoms": 0.191, "formation_energy_eV_per_atom": -0.144, "structure_is_from": "the Materials Project"}, {"formula": "Bi2O3", "space_group": "P2_1/c", "share_of_atoms": 0.119, "formation_energy_eV_per_atom": -1.346, "structure_is_from": "the Materials Project"}], "energy_above_that_mixture_meV_per_atom": 50}, "structure": {"cell": {"a": 7.61, "b": 3.542, "c": 8.478, "beta": 100.89}, "sites": [["Ag", "2e", 0.0587, 0.25, 0.3776], ["Bi", "2e", 0.1947, 0.25, 0.9851], ["Bi", "2e", 0.5783, 0.25, 0.3243], ["O", "2e", 0.3146, 0.25, 0.5308], ["O", "2e", 0.8053, 0.25, 0.2111], ["O", "2e", 0.9161, 0.25, 0.8816], ["F", "2e", 0.5188, 0.25, 0.8729]], "relaxed_in": "r²SCAN+rVV10", "before_relaxation": {"source": "a calculated one from the Open Quantum Materials Database", "space_group": "P2_1/m", "cell": {"a": 7.857, "b": 3.569, "c": 8.197, "beta": 101.06}, "sites": [["Ag", "2e", 0.0635, 0.25, 0.3793], ["Bi", "2e", 0.1909, 0.25, 0.985], ["Bi", "2e", 0.5768, 0.25, 0.3256], ["O", "2e", 0.3269, 0.25, 0.5161], ["O", "2e", 0.8081, 0.25, 0.2162], ["O", "2e", 0.9175, 0.25, 0.876], ["F", "2e", 0.5341, 0.25, 0.8749]]}}, "notes_on_the_results": {"notes": ["DFT reaches this structure both by itself and after a learned potential has taken the relaxation's first steps. No distortion of lower symmetry was looked for, except any that an order of spins or orbitals brings, so the crystal may be unstable against one.", "Through its 4 O, Ag shares edges with 3 Bi, and corners with 2 Ag (Ag–O–Ag 77°) and 6 Bi. Through its 5 O and 3 F, Bi1 shares faces with 2 Bi, edges with 3 Ag and 7 Bi, and corners with 2 Ag and 2 Bi. Through its 4 O and 2 F, Bi2 shares edges with 7 Bi, and corners with 4 Ag and 2 Bi (Bi–F–Bi 146°).", "No moments survive from a start with parallel spins.", "The band gap is indirect, from the zone-boundary point k = (0.5, 0, 0) to the zone-boundary point k = (0.5, 0, −0.5). The least direct gap lies at a point near k = (0.38, 0, 0.23). Here k is in the reciprocal axes of the conventional cell."]}, "run_times": {"relaxation_and_ground_state": ["The learned potential PET-MAD, first guess at the structure, which DFT may not use (14 atoms): 10 s on 4 vCPUs (Intel Xeon).", "r²SCAN+rVV10 single point, 3 runs (14 atoms): from 9 s (30 k-points) to 16 s (48 k-points, spin-polarised) on 4 vCPUs (AMD EPYC), summing to 41 s.", "r²SCAN+rVV10 relaxation, 2 runs (14 atoms): 12 s (180 k-points, 2 steps) and 17 s (48 k-points, 10 steps) on 16 vCPUs (AMD EPYC).", "r²SCAN+rVV10 relaxation (14 atoms, 24 k-points, 8 steps): 19 s on 4 vCPUs (AMD EPYC).", "r²SCAN+rVV10 single point with band energies, 2 runs (14 atoms, 48 k-points): 9 s (bands at 50 k-points) and 10 s (bands at 109 k-points) on 16 vCPUs (AMD EPYC).", "r²SCAN+rVV10 single point with band energies (14 atoms, 48 k-points, bands at 30 k-points): 16 s on 4 vCPUs (AMD EPYC).", "r²SCAN+rVV10+SOC single point with band energies, 2 runs (14 atoms, 30 k-points): 13 s (bands at 14 k-points) and 15 s (with a search for the band edges over many further k-points) on 16 vCPUs (AMD EPYC).", "Together these used 26 vCPU-minutes."]}}